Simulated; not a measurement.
{"formula": "ScMn5Ga7", "space_group": "Imm2", "property": "magnetic moments under pressure", "method": {"name": "r²SCAN, from cells of slightly less and more volume with the shape and atoms relaxed, at 0 K", "program": "dft", "known_error": "In our tests of r²SCAN on three strongly magnetic metals, the net moment's fall with pressure was within 12% of the measured one in two of them, but three times too small in YFe₂, and in 29 crystals whose d ln m/d ln V was 1 or more, another meta-GGA found no magnetic order in half, and typically differed by a factor of two in the rest."}, "notes": ["r²SCAN can give V, Cr or Mn moments that are too large, or that the real metal lacks, and may then make it far too soft. In one test, on ten metals in which a third or more of the atoms were of those elements and had at least 1 μB, three bulk moduli were 24 to 43% below the measured ones, and the rest within 18%.", "The remaining notes are on the crystal's structure and ground state.", "A non-collinear magnetic order, of which none was calculated, may be lower.", "r²SCAN can give a metal moments that are too large, or that the real one lacks, and can choose the wrong order.", "r²SCAN's large moments on Mn made several metals' volumes over 5% too large in our tests."], "caution": "The crystal's structure or ground state is in some doubt; see the notes after the results.", "structure": {"cell": {"a": 5.235, "b": 8.804, "c": 8.654}, "sites": [["Sc", "2a", 0, 0, 0], ["Mn", "2b", 0, 0.5, 0.2503], ["Mn", "8e", 0.2471, 0.2512, 0.7433], ["Ga", "2a", 0, 0, 0.3348], ["Ga", "2a", 0, 0, 0.6539], ["Ga", "2b", 0, 0.5, 0.7314], ["Ga", "4d", 0, 0.3049, 0.4878], ["Ga", "4d", 0, 0.3307, -0.0013]], "relaxed_in": "r²SCAN", "starting_structure": "a calculated one from the Alexandria database"}, "values": {"log_moment_slope_with_log_volume": 1.33, "hydrostatic_bulk_modulus_GPa": 75.9}, "ground_state": {"method": "r²SCAN", "program": "dft", "energy_above_hull_meV_per_atom": 78, "magnetic_order": "antiferromagnetic", "kind_of_order_is_decided_in_this_method": false}, "notes_on_the_results": {"notes": ["With 2% less and more volume (steps of 0.02 in ln V), and the shape and atoms relaxed, in the same magnetic order, the pressure changes by +1.61 and −1.43 GPa, which is a bulk modulus of 75.9 GPa. Each 1% of volume changes a by 0.43%, b by 0.36% and c by 0.21%.", "The integral of the spin density's size, which is 1.40 μB per atom, changes by −2.70% when squeezed and by +2.61% when stretched, so d ln m/d ln V is 1.33.", "The remaining notes are on the crystal's structure and ground state.", "The magnetic order is undecided, since the lowest states are too close to rank with confidence.", "In its magnetic order, a distortion strains the crystal by up to 0.5% and shifts atoms by up to 0.07 Å, which is averaged out in the structure that is given."]}, "run_times": {"this_property": ["r²SCAN relaxation in a fixed cell, 9 runs (26 atoms, 240 k-points, spin-polarised): from 3.7 min (4 steps) to 18 min (7 steps) on 16 vCPUs, summing to 86 min."]}}